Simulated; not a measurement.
{"formula": "Cu2CdSnTe3Se", "space_group": "Cm", "property": "Raman spectrum", "method": {"name": "harmonic modes at Γ, from force constants by displacements in r²SCAN+rVV10, and Born charges and Raman tensors by perturbation theory in r²SCAN, with Placzek's formula for a powder's areas at 532 nm and 300 K, off resonance", "program": "The DFT code, with our own scripts for the modes, their symmetries and their areas", "known_error": "In our tests on 40 insulators, half of 110 measured Raman lines were met within 1.4%, and nine in ten within 7%."}, "notes": ["Strongest means of largest area. Widths aren't calculated, and a narrow line may stand taller.", "Only a few kinds of bond are examined in naming a mode's motion, so it may also stretch others.", "Copper's filled 3d levels lie too high in r²SCAN, which often makes the gap far too narrow, so the electrons' response may be several times too large.", "Stability away from Γ wasn't calculated.", "The remaining notes are on the crystal's structure and ground state.", "r²SCAN+rVV10 puts Cu's and Ag's filled d levels too high, so such a compound's gap is typically 0.6 to 1.1 eV too narrow, and can close.", "With spin–orbit coupling a gap in r²SCAN+rVV10 is usually too narrow, so it needn't be nearer the real one than the gap without."], "caution": "Some of these results are doubtful; see the notes after them.", "values": {"lines_allowed_by_symmetry": 21, "strongest_line_cm-1": null, "strongest_line_percent_of_area": null, "strongest_line_efficiency_1e-9_per_cm_per_sr": null, "total_efficiency_1e-9_per_cm_per_sr": null, "lines": [{"frequency_cm-1": 42, "symmetry": "A″", "area_percent_of_strongest": null, "kinetic_energy_and_motion": "Te 36%, Cu 27%, Cd 24%"}, {"frequency_cm-1": 43, "symmetry": "A′", "area_percent_of_strongest": null, "kinetic_energy_and_motion": "Te 39%, Cd 27%, Cu 21%"}, {"frequency_cm-1": 61, "symmetry": "A′", "area_percent_of_strongest": null, "kinetic_energy_and_motion": "Cd 41%, Te 30%, Sn 24%"}, {"frequency_cm-1": 61, "symmetry": "A″", "area_percent_of_strongest": null, "kinetic_energy_and_motion": "Cu 64%, Te 30%"}, {"frequency_cm-1": 66, "symmetry": "A″", "area_percent_of_strongest": null, "kinetic_energy_and_motion": "Te 48%, Sn 24%, Cu 16%"}, {"frequency_cm-1": 69, "symmetry": "A′", "area_percent_of_strongest": null, "kinetic_energy_and_motion": "Sn 27%, Te 26%, Cu 18%"}, {"frequency_cm-1": 130, "symmetry": "A′", "area_percent_of_strongest": null, "kinetic_energy_and_motion": "Cu 51%, Cd 26%, Te 20%"}, {"frequency_cm-1": 132, "symmetry": "A″", "area_percent_of_strongest": null, "kinetic_energy_and_motion": "Cd 43%, Cu 34%, Te 21%"}, {"frequency_cm-1": 133, "symmetry": "A′", "area_percent_of_strongest": null, "kinetic_energy_and_motion": "Te 51%, Cu 36%"}, {"frequency_cm-1": 140, "symmetry": "A′", "area_percent_of_strongest": null, "kinetic_energy_and_motion": "Cu 45%, Te 29%"}, {"frequency_cm-1": 140, "symmetry": "A″", "area_percent_of_strongest": null, "kinetic_energy_and_motion": "Te 75%, Se 18%; stretches Cu–Te"}, {"frequency_cm-1": 146, "symmetry": "A′", "area_percent_of_strongest": null, "kinetic_energy_and_motion": "Te 78%"}, {"frequency_cm-1": 158, "symmetry": "A′", "area_percent_of_strongest": null, "kinetic_energy_and_motion": "Te 43%, Cd 28%, Cu 18%"}, {"frequency_cm-1": 158, "symmetry": "A″", "area_percent_of_strongest": null, "kinetic_energy_and_motion": "Cu 53%, Te 35%; stretches Cu–Te"}, {"frequency_cm-1": 159, "symmetry": "A″", "area_percent_of_strongest": null, "kinetic_energy_and_motion": "Te 55%, Cu 43%; stretches Cu–Te"}, {"frequency_cm-1": 171, "symmetry": "A′", "area_percent_of_strongest": null, "kinetic_energy_and_motion": "Cu 59%, Te 37%; stretches Cu–Te"}, {"frequency_cm-1": 180, "symmetry": "A′", "area_percent_of_strongest": null, "kinetic_energy_and_motion": "Se 58%, Cd 21%"}, {"frequency_cm-1": 181, "symmetry": "A″", "area_percent_of_strongest": null, "kinetic_energy_and_motion": "Sn 50%, Te 47%"}, {"frequency_cm-1": 184, "symmetry": "A″", "area_percent_of_strongest": null, "kinetic_energy_and_motion": "Se 54%, Cu 39%; stretches Cu–Se"}, {"frequency_cm-1": 185, "symmetry": "A′", "area_percent_of_strongest": null, "kinetic_energy_and_motion": "Sn 47%, Te 39%"}, {"frequency_cm-1": 208, "symmetry": "A′", "area_percent_of_strongest": null, "kinetic_energy_and_motion": "Se 48%, Sn 43%"}], "optical_modes_by_where_symmetry_allows_them": {"Raman and infrared": "12A′ + 9A″"}, "mean_electronic_permittivity": null}, "structure": {"cell": {"a": 8.645, "b": 8.661, "c": 7.406, "beta": 125.35}, "sites": [["Cu", "4b", 0, 0.2374, 0], ["Cd", "2a", 0.4826, 0, 0.478], ["Sn", "2a", 0.0055, 0, 0.483], ["Te", "2a", 0.6099, 0, 0.2022], ["Te", "4b", 0.1379, 0.2489, 0.7732], ["Se", "2a", 0.1045, 0, 0.2104]], "relaxed_in": "r²SCAN+rVV10", "starting_structure": "a calculated one from the Open Quantum Materials Database"}, "ground_state": {"method": "r²SCAN+rVV10", "program": "dft", "energy_above_hull_meV_per_atom": 25, "magnetic_order": "none"}, "notes_on_the_results": {"notes": ["In r²SCAN+rVV10 the crystal has almost no gap, so any laser would be in resonance.", "In r²SCAN+rVV10 the least direct gap is only 0.14 eV, under our limit of 0.3 eV, below which the response to a field may not be converged.", "In r²SCAN+rVV10 the least direct gap is only 0.14 eV, under our limit of 0.7 eV, below which a response of third order depends strongly on the gap, and may not be converged. So the lines' areas, the permittivity and any longitudinal frequency are unsettled, and nothing that rests on them counts as a value.", "Its lines under 50 cm⁻¹ aren't counted among the strongest, in the shares or in the efficiencies. They lie close to the laser's own line, and their areas go nearly as the inverse square of an unsure frequency. As calculated, and in percent of the strongest line above 50 cm⁻¹, those areas are 15 at 42 and 33 at 43 cm⁻¹.", "By the unsettled areas, the line of largest area above 50 cm⁻¹, at 146 cm⁻¹ and of symmetry A′, has an efficiency of 221948 × 10⁻⁹ per cm and steradian, and 32% of the area of all the transverse lines above 50 cm⁻¹. Together, they have 686397 × 10⁻⁹ per cm and steradian.", "In the vibration at 146 cm⁻¹, with the largest move of an atom taken as 0.1 Å, the first-order changes of length include +0.02 Å for Cu–Se (2.42 Å long), −0.08 to −0.05 Å for Cu–Te (2.56 to 2.58 Å long, and changing most at 2.58), +0.05 Å for Sn–Se (2.61 Å long), +0.08 to +0.09 Å for Sn–Te (2.78 to 2.79 Å long) and +0.03 to +0.04 Å for Cd–Te (2.81 to 2.83 Å long).", "For the three strongest lines above 50 cm⁻¹ by the unsettled areas, the sites with at least 15% of the kinetic energy are: Te2 (47%) and Te1 (31%) in the A′ line at 146 cm⁻¹; Cu (45%) and Te2 (22%) in the A′ line at 140 cm⁻¹; Cu (36%), Te2 (27%) and Te1 (24%) in the A′ line at 133 cm⁻¹. An element's sites are numbered in the structure's order.", "With a least direct gap of only 0.14 eV in r²SCAN+rVV10, the Raman strengths are rough, and in our test a gap of 1.2 eV gave ZnO the wrong strongest line. They grow fast as a gap narrows, so any error in the gap shows in them, and a laser of 2.33 eV that is near the real gap, or above it, gives other strengths, by resonance.", "Polar modes are given at their transverse frequencies, with only the Raman area that is scattered within about 15 cm⁻¹ of those. Their longitudinal and oblique waves scatter at other frequencies, up to 213 cm⁻¹, and are left out of the lines, the total and the shares.", "Spin–orbit coupling, which this spectrum leaves out, closes the crystal's calculated gap, and if it closes the real one these values don't hold."]}, "run_times": {"this_property": ["r²SCAN+rVV10 finite-difference Γ-point phonons with their ground state (8 atoms, 180 k-points): 5.0 min on 16 vCPUs (AMD EPYC).", "r²SCAN+rVV10 finite-difference Γ-point phonons with their ground state (8 atoms, 800 k-points): 12 min on 16 vCPUs (AMD EPYC).", "r²SCAN DFPT permittivity and Born charges with their ground state (8 atoms, 180 k-points, 1,210-point k-mesh for the density and further k-points of its own for the field's response): 4.1 min on 16 vCPUs (AMD EPYC).", "r²SCAN DFPT Raman tensors and χ⁽²⁾ with their ground state (8 atoms, 48 k-points, 384-point k-mesh for the density and further k-points of its own for the field's response): 71 min on 16 vCPUs (AMD EPYC).", "Together these used 25 vCPU-hours."]}}